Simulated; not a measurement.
{"molecule": "Si(OMe)3(OPh)", "what": "The cross section and rate for the ionisation of trimethoxy(phenoxy)silane by electrons, with its polarisability, in the gas", "formula": "C9H14O4Si", "ligands": {"OMe": "methoxo", "OPh": "phenoxo"}, "about": "Each species is calculated as one molecule in vacuum, in its lowest form found. Molecules are chosen to fill series, and some have never been made.", "series": ["The ions of Si(OPh)X3, in the gas", "The ions of Si(OMe)3X, in the gas"], "method": {"structure": "The lowest form found of the neutral, a singlet, from starts that the learned potential OrbMol-v2 proposed. It was relaxed in ωB97X-D3(BJ), in PySCF.", "cross_section": "The binary-encounter-Bethe (BEB) model of Kim and Rudd (Phys. Rev. A 50, 3954), a formula with no fitted constant, on the binding and kinetic energies of Hartree–Fock orbitals from PySCF 2.15.1. Those are in def2-TZVP. The level with the largest share (98%) of the orbital that ωB97X-D3(BJ)'s ion lacks is moved to ωB97M-V's vertical ionisation energy, as is any that lies above that, and the others keep Hartree–Fock's energies, which are often too deep. The rates depend strongly on those levels, so they're rougher than the peak. It's the total over all the ions that a collision gives, but leaves out excitation followed by autoionisation. Orbitals of like energies are listed together. Atoms beyond Ne have that basis uncontracted, and SBKJC core potentials, after Huo and Kim (Chem. Phys. Lett. 319, 576). Ionisation from those cores is left out.", "on_G₀W₀'s_levels": "The same sum, on ωB97X-D3(BJ)'s orbitals in that basis, with their binding energies from PySCF's G₀W₀ (density-fitted, by analytic continuation), and with no level moved. Each estimates a band of the photoelectron spectrum, without spin–orbit coupling, though beyond about 20 eV a real band often breaks up into satellites. Levels that DFT puts deeper than 40 eV only keep DFT's energies, and are marked so. A level's make-up is Löwdin's, in the free atoms' orbitals.", "dipole_and_polarisability": "ωB97M-V without its VV10 term, in PySCF, with all electrons in x2c-TZVPPall and diffuse functions. The polarisability is the electronic part alone, from the dipole in small static fields."}, "checks_against_measurements": ["On 13 measured peak cross sections of main-group molecules (etchants, CO2 and halides of Si, Ga, Ge and Sn), BEB on Hartree–Fock's levels is off by a mean of 1.54 Å² (20.6%), and it misses the limits that were set beforehand (20% in values, 50% in their differences, and 85% of those with the right sign). Its mean signed error is -9.8%, and its largest is 3.71 Å². Its differences between related molecules are 38% off, and 10 of the 11 that are clearly not zero have the right sign. On those 13, BEB on G₀W₀'s levels is off by 22.7%, and misses the limits too. On 7 more (alcohols, oxides of nitrogen and C2H2), which are too few to judge, the two are off by 12.5% and 20.6%, or 16.1% and 19.5% with a rough value for SiMe4.", "The rates, and the cross sections away from the peak, aren't checked.", "On 240 measured photoelectron bands up to 20 eV, of 50 small closed-shell molecules with no metal (matched in order), G₀W₀ is off by a mean of 0.24 eV (1.6%) and at most 1.0 eV, which passes the limit of 3% that was set beforehand. On 58 measured first bands of closed shells, many with heavy atoms, G₀W₀ is off by a mean of 0.15 eV (1.3%) and at most 0.5 eV, which passes the limit of 3% that was set beforehand. Radicals' aren't checked.", "On 16 measured polarisabilities (of hydrides, halides, three metallocenes and OsO4), ωB97M-V is off by a mean of 0.31 Å³ (3.6%), which passes the limit of 6% that was set beforehand, as do its trends. It had no case like this one, so this counts as unchecked."], "vertical_ionisation_energy_eV": {"ωB97M-V": 8.4, "PBE0-D3(BJ)": 8.31, "r²SCAN-D4": 8.2, "B2GP-PLYP-D3(BJ)": 8.46}, "Hartree–Fock_orbitals_[binding_eV,kinetic_eV,electrons]": [[8.6, 33.8, 2, "moved to the ionisation energy"], [9.2, 28.1, 2], [12.4, 53.7, 4], [12.7, 49.4, 2], [13.1, 41.9, 4], [13.1, 48.6, 2], [13.4, 40.5, 2], [13.6, 45.0, 2], [14.0, 38.9, 2], [14.8, 51.5, 2], [15.8, 46.2, 2], [15.9, 32.6, 2], [16.4, 38.4, 4], [16.5, 45.1, 2], [16.9, 42.7, 2], [17.0, 37.9, 4], [17.3, 37.6, 2], [17.6, 41.2, 2], [18.3, 39.2, 4], [18.3, 42.4, 2], [19.2, 39.4, 2], [20.3, 40.5, 2], [22.6, 41.9, 4], [25.3, 41.4, 6], [27.4, 43.9, 4], [31.1, 40.8, 2], [36.8, 70.3, 6], [38.1, 65.3, 2], [306.3, 435.9, 18], [559.4, 794.3, 8]], "BEB_cross_section_Å²": {"10 eV": 0.46, "12 eV": 1.2, "15 eV": 3.13, "20 eV": 8.14, "30 eV": 17.0, "50 eV": 25.3, "70 eV": 27.6, "100 eV": 27.6, "200 eV": 22.6, "500 eV": 13.6, "1000 eV": 8.34}, "its_peak": {"eV": 82, "Å²": 27.9}, "BEB_rate_coefficient_for_Maxwellian_electrons_m³_per_s": {"kT = 2 eV": {"value": 6.8e-16, "with_the_methods'_highest_and_lowest_ionisation_energies": [6.7e-16, 7.3e-16]}, "kT = 3 eV": {"value": 4.9e-15, "with_the_methods'_highest_and_lowest_ionisation_energies": [4.9e-15, 5.1e-15]}, "kT = 5 eV": {"value": 3.1e-14, "with_the_methods'_highest_and_lowest_ionisation_energies": [3.1e-14, 3.2e-14]}, "kT = 10 eV": {"value": 1.7e-13, "with_the_methods'_highest_and_lowest_ionisation_energies": [1.7e-13, 1.7e-13]}}, "on_G₀W₀'s_levels": {"G₀W₀_levels_[binding_eV,kinetic_eV,electrons,make-up]": [[8.5, 38.6, 2, "81% C 2p"], [9.2, 30.2, 2, "98% C 2p"], [11.0, 57.6, 4, "73% O 2p"], [11.4, 53.6, 2, "64% O 2p"], [11.8, 53.3, 4, "60% O 2p"], [12.0, 37.6, 2, "63% C 2p, 28% O 2p"], [12.0, 45.7, 2, "46% C 2p, 29% O 2p"], [12.4, 48.7, 2, "51% O 2p, 21% H 1s"], [12.7, 40.4, 2, "65% C 2p, 24% H 1s"], [13.1, 49.7, 2, "41% O 2p, 39% C 2p"], [14.0, 40.4, 2, "53% C 2p, 38% O 2p"], [14.4, 33.3, 2, "71% C 2p, 25% H 1s"], [15.1, 37.0, 4, "54% C 2p, 24% H 1s"], [15.3, 43.3, 2, "41% C 2p, 36% O 2p"], [15.7, 36.2, 6, "47% C 2p, 28% O 2p"], [15.7, 41.0, 4, "50% C 2p, 29% O 2p"], [16.6, 39.5, 2, "38% C 2p, 31% O 2p"], [16.7, 41.4, 4, "40% O 2p, 33% C 2p"], [17.5, 39.5, 2, "36% C 2p, 33% O 2p"], [18.2, 39.3, 2, "42% C 2p, 24% O 2p"], [19.9, 42.8, 4, "43% C 2p, 26% C 2s"], [22.7, 43.2, 6, "38% C 2s, 29% H 1s"], [23.4, 44.8, 4, "55% C 2s, 26% C 2p"], [26.2, 41.6, 2, "66% C 2s, 21% C 2p"], [31.2, 70.6, 6, "65% O 2s"], [32.3, 64.6, 2, "62% O 2s"], [280.2, 435.5, 18, "99% C 1s", "DFT's"], [523.0, 793.8, 8, "100% O 1s", "DFT's"]], "BEB_cross_section_Å²": {"10 eV": 0.397, "12 eV": 1.29, "15 eV": 4.15, "20 eV": 10.6, "30 eV": 20.8, "50 eV": 29.7, "70 eV": 32.0, "100 eV": 31.6, "200 eV": 25.6, "500 eV": 15.3, "1000 eV": 9.34}, "its_peak": {"eV": 79, "Å²": 32.2}, "BEB_rate_coefficient_for_Maxwellian_electrons_m³_per_s": {"kT = 2 eV": 8e-16, "kT = 3 eV": 6.1e-15, "kT = 5 eV": 3.9e-14, "kT = 10 eV": 2.1e-13}, "agreement": "Its first level, at 8.50 eV, is 1% above ωB97M-V's vertical ionisation energy. Its peak is 15% above that on Hartree–Fock's levels, and its rate at kT = 3 eV is 24% above theirs."}, "in_ωB97M-V": {"dipole_moment_D": 0.8, "mean_polarisability_Å³": 21.4}, "atoms_in_ωB97X-D3(BJ)_Å": "Si 0.000 0.000 0.000; C 0.496 0.291 -2.609; O -0.402 0.429 -1.517; H -0.029 0.595 -3.527; H 1.382 0.932 -2.473; H 0.830 -0.754 -2.721; C -1.610 1.813 1.113; O -1.204 0.456 0.991; H -1.911 2.225 0.136; H -0.796 2.431 1.528; H -2.469 1.855 1.799; C -0.831 -2.535 0.044; O 0.228 -1.598 0.179; H -0.413 -3.546 0.163; H -1.304 -2.461 -0.950; H -1.602 -2.372 0.815; C 1.706 0.142 2.654; C 2.487 0.217 3.809; C 3.695 0.916 3.810; C 4.122 1.546 2.639; C 3.352 1.480 1.479; C 2.143 0.776 1.487; O 1.421 0.751 0.324; H 0.763 -0.408 2.658; H 2.143 -0.281 4.720; H 4.301 0.970 4.718; H 5.067 2.097 2.626; H 3.670 1.967 0.554", "run_times": ["ωB97X-D3(BJ) relaxations of a neutral species, with its vibrations, and its single points in four functionals and with spin–orbit coupling, and its ions at that structure, its Hartree–Fock orbitals and its dipole in small fields, in PySCF (28 atoms): 1,994 s on 16 vCPUs (Intel Xeon).", "ωB97X-D3(BJ) single points of a neutral and its cation, with the neutral's Hartree–Fock orbitals and G0W0 levels, in PySCF (28 atoms): 429 s on 16 vCPUs (Intel Xeon)."]}